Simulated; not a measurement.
{"property": "XPS core-level shifts at a defect", "host": "cubic BN", "formula": "BN", "space_group": "F-43m", "defect": "C on a site of N next to C on a site of N", "symbol": "C_N–C_N(0)", "charge": 0, "series": ["Core-level shifts of the host's atoms around a guest on a site of N next to C on a site of N in cubic BN"], "method": "Every value is calculated by DFT, and not measured, in the plane-wave PAW program VASP 6.6.1. The cell has 216 sites, on a lattice from r²SCAN in our DFT code, with one mean-value k-point, a cutoff of 410 eV and the PAW files B_GW, C and N. The start is the lowest state of this charge in an earlier search of many sites, shapes and spins, in r²SCAN and HSE06. Its relaxation is in the meta-GGA r²SCAN, as a closed shell. That state's bonds, charges and core levels are used to choose at most three atoms, within 5.5 Å of the defect. On that structure, r²SCAN, the screened hybrid HSE06 and the GGA PBEsol give each one's binding energy as the difference of two total energies (ΔSCF), without and with a whole core hole. Its electron leaves the cell, the valence electrons relax, and the atoms and the other core electrons are held. The hole has no spin, and there is no spin–orbit coupling. Such an energy holds a constant of the PAW file, so only its shift is given, from a reference in the same supercell. Our own code aligns each cell with the perfect one by its far atoms' core levels, and takes out the potential of a charged defect's images, as Kumagai and Oba's point charges (Phys. Rev. B 89, 195205) in the crystal's calculated static permittivity. Bader charges are from critic2, with the smooth valence density summed in the whole density's basins, so they can differ from all-electron ones. The warm-ups start from neutral atoms' density, which in a charged cell draws a harmless warning from VASP's mixer (BRMIX).", "definitions": "A positive shift is to a higher binding energy. It's that between two peaks of one sample, with one Fermi level, in the limit of few defects. A defect that moves the Fermi level also moves all the peaks together, which isn't counted. A charged defect's own potential is counted, with no screening by free carriers or by a nearby defect of the other sign. The initial-state part is from the Kohn–Sham core level in the ground state, and the screening part is the rest, which is negative where the electrons screen the hole better than at the reference. The final state is the one that an SCF with a closed shell reached, and there are no satellites, widths or intensities. Few atoms lie beside a dilute defect, so a shift doesn't show that its peak could be seen. A small v is a vacancy.", "lab_check": "This method missed its lab check, whose mark was a mean miss of 25%. On 36 shifts of a host's atom with one or two known bonds changed, r²SCAN's mean miss was 0.63 eV, or 56% of the measured shifts' mean size (59% in HSE06 and 52% in PBEsol). Of the 34 that were measured at 0.3 eV or more, it gave 33 the right sign and 1 almost no shift, but it gave the smaller shift of Si–H in silicon the wrong sign. All are lines of O, C, Si, Ge or As, so no metal's line was checked, and none was measured at a lone defect in a bulk crystal. They are of the same bond at a surface, at an interface or in a film, where its strain, screening and charge differ. Our shift was too large in 13 of the 14 where our defect was charged (mostly O–H), and too small in 15 of the 22 where it was neutral. On 6 shifts between two forms of a guest, mostly in heavily doped or implanted samples, r²SCAN's mean miss was 2.55 eV (89%), with every sign right. Most of that miss is from two shifts in SiO₂ between forms of opposite charge, which it made about 2.5 times too large.", "known_error": "In our tests in r²SCAN, a cell about twice as large moved 35 shifts at 16 charged defects by a mean 0.02 eV (1.5% of their mean size) and at most 0.08, and 12 shifts at 6 neutral ones by a mean 0.04 eV (6%) and at most 0.15, at a deep defect in silicon. A cutoff of 600 eV with harder PAW files for the light elements moved 20 shifts by a mean 0.01 eV (0.7%). Like atoms' core levels in the perfect cells differ by up to 0.04 eV, and mostly by under 0.01, so a shift of under 0.1 eV means little. Searching 61 defects again, with three times the random moves, found a lower state at 7 of their 183 stable charges (4%).", "notes": ["In our test on one pair of gas molecules, the frozen core of this PAW file for B made the B 1s shift 7% larger than all-electron ΔSCF's in PySCF."], "lines": [{"line": "C 1s", "atom": "C1", "which": "the defect's own C", "neighbours_in_r²SCAN": "4 B at 1.56 to 1.73 Å", "Bader_charge_in_r²SCAN_e": -1.96, "against": "the line of C_N(-1) in the same crystal", "no_value": {"r²SCAN": "With the core hole, the far atoms feel about half of the usual charge or less, by a rough test of ours. So unless a filled defect level is only polarised, the valence band may have given the defect much of an electron, leaving a hole spread over the cell, whose energy this cell can't give."}}, {"line": "B 1s", "atom": "B7", "which": "the B whose bonds the defect changes most, or one of several such, which is on or near a site of its own, 1.6 Å from the nearest part of the defect", "neighbours_in_r²SCAN": "2 N at 1.51 Å and 2 C at 1.63 Å", "Bader_charge_in_r²SCAN_e": 1.98, "against": "the line of B in the perfect crystal", "note": "With the hole the far atoms feel only part of the charge that they do of a hole in the perfect crystal (64% in r²SCAN and 60% in PBEsol). So some charge may have fallen towards that hole, or another final state may lie close by, and this shift is less sure.", "shift_eV": {"r²SCAN": -1.26, "HSE06": -1.04, "PBEsol": -1.27}, "agreement_between_methods": "The three methods agree on the sign. They span 0.23 eV, or 19% of their mean size.", "parts_in_r²SCAN_eV": {"initial_state": -0.6, "screening": -0.66}, "alignment_and_images_included_in_r²SCAN_eV": -0.03, "reference_sites_in_r²SCAN": [{"neighbours": "4 N at 1.56 Å", "Bader_charge_e": 2.19}]}, {"line": "N 1s", "atom": "N18", "which": "of the N at and around the defect, the one with the largest initial-state shift, which is on or near a site of its own, 2.6 Å from the nearest part of the defect", "neighbours_in_r²SCAN": "4 B at 1.57 to 1.60 Å", "Bader_charge_in_r²SCAN_e": -2.15, "against": "the line of N in the perfect crystal", "note": "With the hole the far atoms feel only part of the charge that they do of a hole in the perfect crystal (74% in PBEsol). So some charge may have fallen towards that hole, or another final state may lie close by, and this shift is less sure.", "shift_eV": {"r²SCAN": 0.03, "HSE06": 0.08, "PBEsol": 0.03}, "agreement_between_methods": "The three methods agree that it's within 0.1 eV of zero. They span 0.05 eV.", "parts_in_r²SCAN_eV": {"initial_state": 0.3, "screening": -0.27}, "alignment_and_images_included_in_r²SCAN_eV": -0.03, "reference_sites_in_r²SCAN": [{"neighbours": "4 B at 1.56 Å", "Bader_charge_e": -2.19}]}], "structure_in_r²SCAN": {"shape": "One C lies on a 4-fold site of N, with 4 B at 1.56 to 1.73 Å. One C lies on a 4-fold site of N, with 4 B at 1.56 to 1.73 Å. Those two atoms are 2.30 Å apart.", "largest_force_eV_per_Å": 0.02, "triplet_above_the_closed_shell_at_this_structure_and_k_point_eV": 1.13, "nearest_and_most_shifted_atoms": {"columns": "atom, x, y and z (Å from the defect's middle), Bader charge (e), and initial-state shift (eV; B 1s, C 1s and N 1s) from its own site in the perfect crystal, or for one of the defect's own atoms from its reference", "rows": ["C1 -0.813 0.813 0.000 -1.96 +3.31", "C2 0.813 -0.813 0.000 -1.96 +3.31", "B3 -1.802 -0.037 -0.851 +2.12 -1.03", "B4 -0.036 -1.803 -0.851 +2.12 -1.03", "B5 1.804 0.037 -0.851 +2.12 -1.03", "B6 0.037 1.803 -0.851 +2.12 -1.04", "B7 0.001 0.000 1.158 +1.98 -0.60", "B8 -1.787 1.787 1.052 +2.08 +0.13", "B9 1.788 -1.788 1.052 +2.08 +0.13", "N10 0.930 0.930 -1.787 -2.17 -0.30", "N11 -0.930 -0.930 -1.787 -2.17 -0.29", "N12 0.922 2.717 0.079 -2.20 -0.17", "N13 -0.893 2.714 -1.739 -2.18 -0.09", "N14 -2.717 -0.922 0.079 -2.20 -0.17", "N15 -2.713 0.894 -1.739 -2.18 -0.08", "N16 -0.921 -2.717 0.079 -2.20 -0.17", "N17 -2.674 2.674 0.080 -2.15 +0.30", "N18 2.675 -2.675 0.080 -2.15 +0.30"]}, "references": {"C_N(-1)": "One C lies on a 4-fold site of N, with 4 B at 1.55 Å."}, "primitive_cell_Å": ["1.8049 -1.8049 0.0000", "-1.8049 0.0000 -1.8049", "1.8049 1.8049 0.0000"], "supercell_matrix": [[-3, 0, 3], [-3, 0, -3], [-3, -6, -3]], "nearest_image_Å": 10.8}, "run_times": ["r²SCAN relaxation in VASP, with core levels and a triplet's single point, 2 runs (216 atoms): 318 to 365 s each on 16 vCPUs (AMD EPYC).", "r²SCAN relaxation of the perfect cell in VASP, with core levels (216 atoms): 154 s on 16 vCPUs (AMD EPYC).", "r²SCAN single point in VASP, and its Bader charges in critic2, 3 runs (216 atoms): 117 to 168 s each on 16 vCPUs (AMD EPYC, Intel Xeon).", "r²SCAN single points without a core hole and with each, in VASP, from a semilocal warm-up, 4 runs (216 atoms): 161 to 542 s each on 16 vCPUs (AMD EPYC).", "HSE06 single point without a core hole, in VASP, from a semilocal warm-up, 2 runs (216 atoms): 357 to 555 s each on 16 vCPUs (AMD EPYC, Intel Xeon).", "HSE06 single point with a core hole, in VASP, from a semilocal warm-up, 4 runs (216 atoms): 313 to 512 s each on 16 vCPUs (AMD EPYC, Intel Xeon).", "PBEsol single points without a core hole and with each, in VASP, from a semilocal warm-up, 3 runs (216 atoms): 101 to 261 s each on 16 vCPUs (AMD EPYC).", "PBEsol single point without a core hole, in VASP, from a semilocal warm-up (216 atoms): 150 s on 16 vCPUs (AMD EPYC)."]}